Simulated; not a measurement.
{"formula": "SmFeO3", "space_group": "Pnma", "property": "the band gap in the modified Becke–Johnson potential, a semilocal stand-in for a hybrid", "method": {"name": "the mBJ potential, starting from the crystal as relaxed in r²SCAN+U (U = 2.5 eV on Fe)", "program": "VASP 6.6.1", "run_in": "mBJ", "in_general": "Tran and Blaha's potential (2009) is made for gaps. It is self-consistent on the ground state's structure and magnetic order, without spin–orbit coupling. In our tests against measured gaps, it erred by 0.2 eV without bias for 29 common s–p semiconductors, where r²SCAN was 0.55 too low. mBJ averaged 0.7 too low for wide-gap insulators, 0.4 for empty d shells and 1.3 for copper(I). Open d shells can be far off. VASP gives the potential and its levels, and our own scripts find the band edges.", "caveats": ["The authors of mBJ fitted its two parameters to the measured band gaps of 23 solids, and this crystal may have been among them.", "Our PAW files hold the 4f electrons of Sm in the core, as those of a trivalent ion, so its 4f moments and levels are left out unless a method treats that shell by name."]}, "structure": {"cell": {"a": 5.626, "b": 7.716, "c": 5.384}, "sites": [["Sm", "4c", 0.061, 0.25, 0.5157], ["Fe", "4a", 0, 0, 0], ["O", "4c", 0.4697, 0.25, 0.4024], ["O", "8d", 0.2012, 0.5512, 0.3]], "relaxed_in": "r²SCAN+U (U = 2.5 eV on Fe)", "starting_structure": "a measured one from the Crystallography Open Database"}, "values": {"band_gap_in_mBJ_in_eV": 2.63, "excess_of_the_least_direct_gap_over_the_band_gap_in_mBJ_in_eV": 0}, "notes_on_the_results": {"notes": ["Band gap in mBJ, by VASP, on the structure and in the magnetic order that r²SCAN+U gave: 2.63 eV, direct, at the zone-boundary point k = (0, 0.5, 0.5). Here k is in the reciprocal axes of the conventional cell.", "The potential's strength c, which follows from the cell's mean of |∇ρ|/ρ, is 1.41. Becke and Johnson's own potential has c = 1.", "Band gap in r²SCAN+U itself, by our DFT code in the ground state: 2.67 eV, direct, at the zone-boundary point k = (0, 0.5, 0.5).", "Moments within atomic spheres in mBJ: Fe 3.95 μB (r²SCAN+U has 3.93)."]}, "run_times": {"this_calculation": ["VASP, mBJ ground state and band-edge search, including its r²SCAN start (20 atoms, 36 k-points, spin-polarised): 49 min on 16 vCPUs (AMD EPYC)."]}}